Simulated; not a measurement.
{"property": "core-level binding energies and their shifts (XPS)", "surface": "amorphous HfO₂ with 6.7 OH per nm²", "species": "ZrCl4 (zirconium tetrachloride), adsorbed whole. Its Zr is bonded to 2 O of the surface; 2 of its Cl are each bonded to 1 Hf of the surface. It accepts 2 hydrogen bonds. Within the slab 1 O–H bond opened and 1 O–H bond formed.", "structure_from": "r²SCAN+rVV10 in our DFT code relaxed it, after a search with a learned potential. It's the lowest structure found in which the adsorbate stays whole, and its reactions, which may lead lower, weren't searched for. In that functional it lies at -2.75 eV from the clean slab and the free adsorbate.", "series": ["Core levels after adsorption of compounds of Zr on amorphous HfO₂ with 6.7 OH per nm², changing the ligands", "Core levels after adsorption of the compounds MCl4 on amorphous HfO₂ with 6.7 OH per nm², changing the central atom M", "Core levels after adsorption of ZrCl4 on hydroxylated amorphous oxides, changing the oxide", "Core levels after adsorption of ZrCl4 on hydroxylated HfO₂, changing its form and face", "Core levels after adsorption of ZrCl4 on amorphous HfO₂, changing how the surface is ended"], "slab": "The slab was cut from a glass that the learned potential PET-MAD-S 1.6 quenched from the melt, and that r²SCAN+rVV10 relaxed to zero stress. Its lower part is held, and carries three split water molecules. That potential placed the water, and annealed the slab, and r²SCAN+rVV10 then chose among several forms. Here its cell has 63 O, 28 Hf, 14 H, Zr and 4 Cl in all, on 1.19 nm², which makes 0.84 of the added species per nm². This is one patch of 1.2 nm² of one glass, whose sites differ from each other and from other patches'.", "definition": "A binding energy is the energy that takes one electron out of that atom's core shell, with the other electrons relaxed and the nuclei held, as in the main line of an X-ray photoelectron spectrum (XPS). It counts from the clean face's vacuum level, with the substrate's own lines held where they are on the clean face, as spectra are aligned in practice. A measured spectrum counts from the sample's Fermi level, and so lies several eV lower, so it's the distances between the lines here, the substrate's included, that compare with one. A shift is this line less the other, so that a positive one is a higher binding energy. Its initial-state part is the change in the depth of the shell's Kohn–Sham level without a hole, and its final-state part is the rest, which is negative where the hole is better screened. Satellites, multiplets and vibrations are left out.", "method": "Plane-wave PAW DFT in VASP 6.6.1, in r²SCAN, HSE06 and PBEsol, all on that one structure, with a cutoff of 450 eV, real-space projectors, Gaussian smearing of 0.05 eV, the Γ point, and the Coulomb kernel cut off across the vacuum. The PAW files are O, Hf_sv_GW, H, Zr_sv and Cl_GW. Each energy is the difference of two self-consistent total energies, with and without the hole (ΔSCF). The hole is spherical and has no spin, and the rest of the core is frozen. The runs have no spin. The electron leaves the slab. Our own classical correction turns the thin slab, with a hole in every cell, into a thick solid with one hole. It treats the hole as a charge in a layered dielectric (after Komsa and Pasquarello, Phys. Rev. Lett. 110, 095505, 2013), whose permittivity is the slab's own answer to a field in r²SCAN. With a hole the bands' fillings are held, with few or no empty bands, so VASP's warnings of too few bands and of their order are expected. The energy is minimised until a step gains under 3 meV, or for at most 16 steps (twice, if those still gain over 30), in PBEsol from the ground state's orbitals, and then in each other functional from the last one's. That aims at the state which grows out of the ground state, though where the hole pulls an empty level down, electrons can drift into it. Charges are Bader's, from critic2, and count the hole's own. They're only a rough guide to a shift, since a hole makes its atom's basin swell, and the border between two atoms of one element moves easily. So a species' gain of Bader electrons overstates what the hole draws from the slab, most of all where its atom is bonded to the surface. A bond here is a distance within about 0.4 Å of the sum of two covalent radii.", "scale": "The calculation gives only differences, so each functional is made to match one measured line of each element, which no shift depends on: Zr 3d5/2 at 178.8 eV from the Fermi level in zirconium (as given by the X-Ray Data Booklet), with HSE06 made to match r²SCAN on ZrCl4 gas instead; Cl 2p3/2 at 207.39 eV in HCl gas (as given by Beach, 1985); Hf 4f7/2 at 14.2 eV from the Fermi level in hafnium (as given by the X-Ray Data Booklet), with HSE06 made to match r²SCAN on HfCl4 gas instead; O 1s at 539.9 eV in H2O gas (as given by Ozaki et al., 2016). ", "known_errors": "Our lab check was on OH, water and small molecules on oxides, half of them on TiO₂. r²SCAN missed 14 measured shifts between two lines of one element in one sample by 0.30 eV on average, or 11% of their mean size (HSE06 by 0.31 eV and PBEsol by 0.29 eV), and by 1.1 at most, and had the right sign in 14 of the 14 of 0.2 eV or more. It missed 4 distances between lines of unlike elements by 0.34 eV on average, or 0.16% (HSE06 by 0.26 eV and PBEsol by 0.53 eV), and by 0.5 at most. That met our own marks. It had no case like this one, with such a species on this sort of substrate, so these values' errors may be larger. A transition metal's own line in a compound is less sure: r²SCAN missed 6 measured shifts of Ti, Cr, Fe and Co between gases by 0.45 eV on average, or 18% (HSE06 by 0.30 eV). The scale of Zr and Hf is set in a metallic crystal, and carries over to other materials less well. On such scales r²SCAN's binding energies of gases were off from measurements by -0.1 to +0.1 eV for Sn, -1.2 to -0.3 eV for Ti, -1.1 to -0.3 eV for Cr, +0.3 to +0.4 eV for Fe and +0.2 to +0.9 eV for Co (at most 0.3%), and no other element was tested. A distance between such a line and another element's has that error too, and shifts between like compounds should be surer. On the molecules by which we chose the PAW files, r²SCAN's shifts differed on average from those of all-electron PySCF, whose whole core relaxes, by 0.05 eV for Zr (2%; 4 molecules; 0.05 eV in the final-state part alone), 0.09 eV for Cl (3%; 7 molecules; 0.03 eV in the final-state part alone), 0.04 eV for Hf (2%; 3 molecules; 0.25 eV in the final-state part alone) and 0.03 eV for O (2%; 8 molecules; 0.05 eV in the final-state part alone). In tests on a few insulators and semiconductors, a line moved by 0.03 eV on average and 0.16 at most with the holes twice as far apart, at the same coverage (21 holes, in PBEsol); by 0.03 eV on average and 0.10 at most with a thicker slab (9 holes, in PBEsol); by 0.01 eV on average and 0.08 at most with a finer k-mesh (15 holes, in PBEsol); by 0.03 eV on average and 0.13 at most with a cutoff of 600 eV and exact projectors (9 holes, in r²SCAN). Between our thin slabs of one compound, the distance of the substrate's own lines from each other varies by up to about 0.4 eV (0.7 in SrTiO₃). No shift of a surface species from a free molecule was checked against measurements, and such a one also has the error of the face's vacuum level. The lines are for this coverage, and include the field of the species in the other cells. In three PBEsol tests outside metals, a quarter of the coverage moved a line by 0.14 to 0.37 eV, or 14 to 27% of the species' change to the vacuum level. A line also depends on its structure: bonds 0.02 Å shorter moved one molecule's Hf 4f by 0.22 eV.", "substrate": {"about": "Its own lines are of a hole on one atom near the clean slab's middle, which is only 6 Å under its outermost atoms, moved by their initial-state shifts to the mean of that element's atoms there.", "binding_energy_eV": {"Hf 4f7/2": {"r²SCAN": 20.53, "HSE06": 20.5, "PBEsol": 20.19}, "O 1s": {"r²SCAN": 534.35, "HSE06": 534.35, "PBEsol": 534.51}}, "standard_deviation_of_those_atoms'_levels_in_r²SCAN_eV": {"Hf": 0.2, "O": 0.3}, "electronic_permittivity_in_the_slab's_middle_in_r²SCAN": 4.4, "change_of_the_vacuum_level_from_the_clean_face's_in_r²SCAN_eV": 1.23}, "lines": [{"line": "Zr 3d5/2", "atom": "Zr1", "which_is": "Zr in ZrCl4, bonded to 4 Cl, and to 2 O of the surface", "atoms_like_it_with_itself": 1, "bond_lengths_ang": {"Cl": [2.37, 2.5, 2.57, 2.66], "surface O": [1.94, 2.24]}, "height_over_the_clean_face's_outermost_heavy_atom_ang": -0.3, "binding_energy_eV": {"r²SCAN": 186.76, "HSE06": 186.8, "PBEsol": 186.34}, "shifts": [{"from": "free ZrCl4's Zr bonded to 4 Cl", "eV": {"r²SCAN": -2.59, "HSE06": -2.55, "PBEsol": -2.61}, "initial-state_part_in_r²SCAN_eV": -1.46, "final-state_part_in_r²SCAN_eV": -1.13}], "in_r²SCAN": {"bader_charge_without_and_with_the_hole_e": [2.5, 2.46], "species'_gain_of_bader_electrons_with_the_hole": 0.43, "correction_for_the_hole's_images_already_included_eV": 2.85}}, {"line": "Cl 2p3/2", "atom": "Cl2", "which_is": "Cl in ZrCl4, bonded to Zr, and to Hf of the surface", "atoms_like_it_with_itself": 1, "bond_lengths_ang": {"Zr": [2.66], "surface Hf": [2.68]}, "height_over_the_clean_face's_outermost_heavy_atom_ang": 0.3, "binding_energy_eV": {"r²SCAN": 203.01, "HSE06": 203.07, "PBEsol": 203.05}, "shifts": [{"from": "free ZrCl4's Cl bonded to Zr", "eV": {"r²SCAN": -2.99, "HSE06": -2.96, "PBEsol": -2.96}, "initial-state_part_in_r²SCAN_eV": -1.9, "final-state_part_in_r²SCAN_eV": -1.09}], "in_r²SCAN": {"bader_charge_without_and_with_the_hole_e": [-0.71, 0.02], "species'_gain_of_bader_electrons_with_the_hole": 0.24, "correction_for_the_hole's_images_already_included_eV": 2.85}}, {"line": "Cl 2p3/2", "atom": "Cl3", "which_is": "Cl in ZrCl4, bonded to Zr, and to Hf of the surface", "atoms_like_it_with_itself": 1, "bond_lengths_ang": {"Zr": [2.57], "surface Hf": [2.62]}, "height_over_the_clean_face's_outermost_heavy_atom_ang": -0.7, "binding_energy_eV": {"r²SCAN": 203.37, "HSE06": 203.42, "PBEsol": 203.36}, "shifts": [{"from": "free ZrCl4's Cl bonded to Zr", "eV": {"r²SCAN": -2.63, "HSE06": -2.61, "PBEsol": -2.65}, "initial-state_part_in_r²SCAN_eV": -1.47, "final-state_part_in_r²SCAN_eV": -1.16}], "in_r²SCAN": {"bader_charge_without_and_with_the_hole_e": [-0.68, 0.03], "species'_gain_of_bader_electrons_with_the_hole": 0.2, "correction_for_the_hole's_images_already_included_eV": 2.76}}, {"line": "Cl 2p3/2", "atom": "Cl4", "which_is": "Cl in ZrCl4, bonded to Zr", "atoms_like_it_with_itself": 1, "bond_lengths_ang": {"Zr": [2.37]}, "height_over_the_clean_face's_outermost_heavy_atom_ang": 1.7, "binding_energy_eV": {"r²SCAN": 202.94, "HSE06": 202.98, "PBEsol": 202.98}, "shifts": [{"from": "free ZrCl4's Cl bonded to Zr", "eV": {"r²SCAN": -3.06, "HSE06": -3.05, "PBEsol": -3.03}, "initial-state_part_in_r²SCAN_eV": -2.05, "final-state_part_in_r²SCAN_eV": -1.01}], "in_r²SCAN": {"bader_charge_without_and_with_the_hole_e": [-0.62, 0.09], "species'_gain_of_bader_electrons_with_the_hole": 0.22, "correction_for_the_hole's_images_already_included_eV": 3.05}}, {"line": "Cl 2p3/2", "atom": "Cl5", "which_is": "Cl in ZrCl4, bonded to Zr", "atoms_like_it_with_itself": 1, "bond_lengths_ang": {"Zr": [2.5]}, "hydrogen_bonds": ["accepted from O, 2.07 Å from the H", "accepted from O, 2.29 Å from the H"], "height_over_the_clean_face's_outermost_heavy_atom_ang": 0.7, "binding_energy_eV": {"r²SCAN": 203.42, "HSE06": 203.45, "PBEsol": 203.46}, "shifts": [{"from": "free ZrCl4's Cl bonded to Zr", "eV": {"r²SCAN": -2.58, "HSE06": -2.57, "PBEsol": -2.55}, "initial-state_part_in_r²SCAN_eV": -1.55, "final-state_part_in_r²SCAN_eV": -1.03}], "in_r²SCAN": {"bader_charge_without_and_with_the_hole_e": [-0.68, 0.04], "species'_gain_of_bader_electrons_with_the_hole": 0.2, "correction_for_the_hole's_images_already_included_eV": 2.92}}, {"line": "Hf 4f7/2", "atom": "Hf6", "which_is": "surface Hf bonded to 6 O, and to Cl of the species", "atoms_like_it_with_itself": 2, "bond_lengths_ang": {"O": [2.0, 2.06, 2.07, 2.14, 2.24, 2.26], "species Cl": [2.62]}, "height_over_the_clean_face's_outermost_heavy_atom_ang": -3.3, "binding_energy_eV": {"r²SCAN": 20.7, "HSE06": 20.69, "PBEsol": 20.33}, "shifts": [{"from": "the substrate's own line", "eV": {"r²SCAN": 0.17, "HSE06": 0.19, "PBEsol": 0.14}, "initial-state_part_in_r²SCAN_eV": 0.18, "final-state_part_in_r²SCAN_eV": -0.01}], "in_r²SCAN": {"bader_charge_without_and_with_the_hole_e": [2.6, 2.74], "range_of_the_like_atoms'_initial-state_shifts_from_this_one_eV": [0.0, 0.13], "correction_for_the_hole's_images_already_included_eV": 2.51}}, {"line": "O 1s", "atom": "O7", "which_is": "surface O bonded to H and 2 Hf, and to Zr of the species", "atoms_like_it_with_itself": 1, "bond_lengths_ang": {"H": [0.97], "Hf": [2.24, 2.35], "species Zr": [2.24]}, "height_over_the_clean_face's_outermost_heavy_atom_ang": -2.2, "binding_energy_eV": {"r²SCAN": 536.64, "HSE06": 536.67, "PBEsol": 536.6}, "shifts": [{"from": "the substrate's own line", "eV": {"r²SCAN": 2.29, "HSE06": 2.33, "PBEsol": 2.09}, "initial-state_part_in_r²SCAN_eV": 1.47, "final-state_part_in_r²SCAN_eV": 0.82}], "in_r²SCAN": {"bader_charge_without_and_with_the_hole_e": [-1.33, -0.92], "correction_for_the_hole's_images_already_included_eV": 2.63}}, {"line": "O 1s", "atom": "O8", "which_is": "surface O bonded to 2 H and Hf", "atoms_like_it_with_itself": 1, "bond_lengths_ang": {"H": [0.97, 0.99], "Hf": [2.28]}, "hydrogen_bonds": ["donated to O, 1.80 Å from the H", "donated to Cl, 2.29 Å from the H"], "height_over_the_clean_face's_outermost_heavy_atom_ang": -0.1, "binding_energy_eV": {"r²SCAN": 538.2, "HSE06": 538.22, "PBEsol": 538.06}, "shifts": [{"from": "the substrate's own line", "eV": {"r²SCAN": 3.85, "HSE06": 3.87, "PBEsol": 3.55}, "initial-state_part_in_r²SCAN_eV": 2.02, "final-state_part_in_r²SCAN_eV": 1.83}], "in_r²SCAN": {"bader_charge_without_and_with_the_hole_e": [-1.33, -0.83], "correction_for_the_hole's_images_already_included_eV": 2.82}}, {"line": "O 1s", "atom": "O9", "which_is": "surface O bonded to Hf, and to Zr of the species", "atoms_like_it_with_itself": 1, "bond_lengths_ang": {"Hf": [2.08], "species Zr": [1.94]}, "hydrogen_bonds": ["accepted from O, 1.80 Å from the H"], "height_over_the_clean_face's_outermost_heavy_atom_ang": -1.3, "binding_energy_eV": {"r²SCAN": 534.71, "HSE06": 534.68, "PBEsol": 534.82}, "shifts": [{"from": "the substrate's own line", "eV": {"r²SCAN": 0.36, "HSE06": 0.33, "PBEsol": 0.31}, "initial-state_part_in_r²SCAN_eV": 0.38, "final-state_part_in_r²SCAN_eV": -0.02}], "in_r²SCAN": {"bader_charge_without_and_with_the_hole_e": [-1.25, -0.77], "correction_for_the_hole's_images_already_included_eV": 2.73}}], "agreement_of_the_functionals": {"shifts_whose_sign_they_agree_on": 9, "shifts_whose_sign_they_disagree_on": 0, "their_mean_span": "0.09 eV, or 4% of the shifts' mean size"}, "clean_face's_top_atoms'_binding_energies_in_r²SCAN_eV": ["O bonded to H and 2 Hf, 2.6 Å deep: 535.39", "O bonded to H and 2 Hf, 1.3 Å deep: 536.52", "Hf bonded to 6 O, 3.3 Å deep: 20.79", "O bonded to H and Hf, 1.5 Å deep: 535.20", "Hf bonded to 7 O, 3.3 Å deep: 20.74", "O bonded to 3 Hf, 3.4 Å deep: 534.43", "O bonded to 4 Hf, 3.5 Å deep: 533.94", "O bonded to 4 Hf, 3.2 Å deep: 534.44"], "structure": {"about": "In Å, with z along the outward normal. The atoms with lines are numbered, and the rest of the species and the slab's nearest atoms follow.", "cell_ang": [[11.045, 0.0, 0.0], [-0.301, 10.819, 0.0], [0.0, 0.0, 25.0]], "atoms": ["Zr1 0.00 0.00 0.00", "Cl2 -1.23 2.28 0.57", "Cl3 1.87 1.69 -0.45", "Cl4 1.19 -0.57 1.97", "Cl5 -2.18 -0.80 0.93", "Hf6 1.30 1.82 -3.00", "O7 -0.50 1.00 -1.94", "O8 -1.04 -3.55 0.18", "O9 0.40 -1.55 -1.09", "H -1.49 -2.98 0.83", "H -0.99 0.46 -2.57", "H -0.39 -2.92 -0.23", "O 0.32 1.32 -4.68", "O 2.18 3.40 -3.98", "O 3.31 1.37 -2.96", "H -3.14 -2.04 -0.41", "Hf 1.11 -2.41 -2.84", "O -0.05 3.49 -2.94", "O 1.60 -0.40 -3.37", "Hf -2.20 -4.44 -1.56", "Hf -1.73 3.01 -1.96", "H -0.68 -6.05 0.07", "O -0.52 -3.65 -2.45", "O -2.27 1.99 -3.69", "O -1.17 -6.06 -0.76", "O -3.37 -2.70 -1.10", "O -3.29 1.49 -1.57", "H -3.68 1.28 -0.72", "O 3.14 -2.30 -2.61", "Hf 4.12 2.75 -4.27", "Hf 1.03 -0.41 -5.48", "Hf 0.81 4.80 -4.58", "Hf 3.83 -0.54 -3.49"]}, "run_times": ["the ground state of a slab in VASP, in PBEsol and then r²SCAN and then HSE06, with its answer to a field (110 atoms): 1,765 s on 16 vCPUs (AMD EPYC).", "a core hole of a slab in VASP, in PBEsol and then r²SCAN and then HSE06, 9 runs (110 atoms): 980 to 1,752 s each on 16 vCPUs (AMD EPYC, Intel Xeon)."]}